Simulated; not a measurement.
{"material": "amorphous SiO₂/largely crystalline HfO₂ with an oxide layer of 75% Ti and 25% Dy", "family": "dipole layers between amorphous silica and largely crystalline hafnia", "design": {"dopant": "Dy", "codopant": "Ti", "share": 75}, "added_cations_1e14_per_cm2": {"Dy": 1.81, "Ti": 5.44}, "method": "Learned potentials made this structure. NEP89 quenched the two films, and PET-MAD relaxed them, and then, with every mass set to 25 u, melted the middle of the stack at 5000 K, held it at 3200 K for 4.5 ps, cooled it to 1400 K in 9 ps and then to 100 K, and relaxed it. r²SCAN in our DFT code at 500 eV (PAW, Γ point, dipole correction) then relaxed it for up to 12 steps, towards 0.12 eV/Å. Atoms tagged 0 stayed where the potentials put them, and those tagged 2 moved as one body. The undoped stacks' and crystalline oxides' values were calculated beforehand in our DFT code, with the same PAW files. A threshold shift is the vacuum step of a blank, which is the same stack with a layer of HfO₂, less this stack's. The learned potential is poor for open 4f shells, so it melted Y in place of Dy, and only the DFT relaxation tells the two apart. There Dy is trivalent, with its 4f electrons held in the core, so their levels are left out of the gap.", "check_against_measurements": "This method missed its check: for six elements, differences between mean shifts were 0.32 V off, where 0.25 was allowed and predicting no change gives 0.44. That supports a large change's direction, and not its size. The other quantities are unchecked. Measured with Dy alone, in other stacks: about −0.25 V from a 1 nm cap, of which an unknown share reached the interface (Van Elshocht et al., Journal of Vacuum Science and Technology B 27, 209, 2009). Measured with Ti alone, in other stacks: about +0.25 V for 1 nm of its oxide (Maeng et al., Applied Physics Letters 96, 082905, 2010).", "limits": "There is no silicon channel, gate metal or fixed charge, and the layer was put at the interface by hand. The potentials have no explicit long-range electrostatics. PET-MAD's energies favour large dipoles more than r²SCAN's do, so it probably exaggerates differences between layers. The slab's free faces can set its gap. The melt's height is fixed by an assumed volume for each oxide, which the added thickness mostly repeats.", "note": "This is one small glass. Its step scatters from glass to glass by 0.6 to 1.2 V, depending on the layer, so only the mean of many is a prediction. A state's shares are as our DFT code divides it among the atoms, and another division would give other shares.", "caution": "Some of these results are doubtful; see the notes after them.", "zero_of_the_shifts": "The blank only adds HfO₂ to HfO₂, which should shift nothing, yet its vacuum step lies 0.26 ± 0.05 V from that of the stack with no layer, for an unknown cause. So the zero of these shifts is unsure by about that much, and those from the blank were mostly more negative than the measured ones. This layer's mean shift is negative from the blank and positive from the stack with no layer, so the calculation doesn't show which way it moves a threshold.", "threshold_shift_of_all_cells_V": {"mean": -0.011, "standard_error": 0.064, "cells": 127, "mean_from_the_stack_with_no_layer": 0.257}, "r2SCAN": {"vacuum_step_hafnia_less_silica_eV": -1.864, "slab_gap_eV": 3.555, "highest_filled_state_shares": {"O": 0.95, "Si": 0.01, "Hf": 0.01, "Ti": 0.03, "Dy": 0.01}, "lowest_empty_state_shares": {"O": 0.22, "Si": 0.0, "Hf": 0.04, "Ti": 0.73, "Dy": 0.0}, "threshold_shift_V": 0.495, "largest_force_left_eV_per_angstrom": 1.667, "dopants": {"Dy": {"effective_coordination_number": 6.17, "oxygen_bond_angstrom": 2.323, "share_of_its_oxygens_on_Si": 0.36, "share_of_its_oxygens_on_Hf": 0.79}, "Ti": {"effective_coordination_number": 4.36, "oxygen_bond_angstrom": 1.865, "share_of_its_oxygens_on_Si": 0.26, "share_of_its_oxygens_on_Hf": 0.67}}, "Si_O_Si_bridges": 41, "oxygens_on_one_Si": 14, "O_O_bonds": 0}, "structure_from_the_learned_potentials": {"cell_angstrom": [10.5, 10.5, 29.0], "elements": "O O Si O O O O Si Si O O Si O O O Si O O Si Si Si O O Si O O O Si O O Si Si O O O O O Si Si O O O Si Si O O Si O O Si O O O O O O O O O Si O Si Si O O O O Si Si O O Si Hf O O O Hf Hf O O O Hf O Hf O Hf Hf O O Hf Hf O O O O Hf O O O O Hf Hf O Hf Hf O O O O O O O O O Hf Hf Hf Hf O O O O O Hf O O Hf O O O O Hf O O O Hf Hf O O O Hf O O O O Ti O O Ti O O O Dy Ti O O Ti O Ti Ti O O O Dy O O O", "tags": "10001011101011000110110111110011001110110101000100010101111001010000100011221212111121222222212221121212211211221112122212211111111212221122122111111111111111111111111", "positions_angstrom": [[9.067, 1.138, 11.144], [0.514, 7.755, 7.996], [7.578, 5.099, 6.035], [5.448, 2.96, 7.389], [9.363, 2.943, 14.132], [6.96, 9.418, 5.817], [7.875, 7.504, 14.563], [9.068, 4.022, 12.849], [3.441, 0.061, 9.465], [1.35, 4.02, 5.45], [1.111, 0.942, 13.946], [0.034, 3.964, 6.435], [10.089, 9.221, 10.218], [3.057, 8.49, 16.667], [3.249, 5.728, 5.68], [6.077, 6.374, 8.288], [7.47, 6.648, 5.461], [9.852, 6.51, 9.736], [9.109, 10.47, 9.998], [3.808, 7.034, 6.445], [7.631, 1.885, 11.536], [7.985, 3.445, 11.769], [5.039, 7.69, 5.616], [0.241, 10.361, 14.748], [6.114, 6.071, 16.348], [7.635, 9.756, 10.12], [4.923, 9.918, 9.683], [5.213, 6.739, 11.357], [6.71, 7.757, 7.721], [0.316, 5.029, 7.626], [6.354, 0.132, 9.684], [3.647, 9.418, 12.149], [4.504, 6.445, 7.819], [2.979, 3.756, 7.522], [6.84, 3.726, 14.735], [2.93, 10.414, 11.028], [8.598, 5.39, 13.494], [4.164, 3.02, 8.346], [9.906, 7.706, 10.837], [9.176, 0.318, 14.885], [4.05, 3.232, 5.198], [1.892, 5.792, 9.473], [5.555, 2.891, 5.782], [7.521, 7.666, 12.965], [9.461, 0.794, 8.629], [3.743, 1.508, 8.754], [9.966, 0.881, 7.099], [6.849, 9.138, 12.941], [0.534, 10.145, 6.786], [2.902, 4.169, 5.93], [2.411, 9.718, 8.526], [5.98, 6.457, 9.92], [6.595, 4.036, 5.27], [6.326, 6.609, 12.55], [0.008, 2.388, 6.822], [6.58, 0.039, 15.186], [4.577, 10.306, 13.154], [4.489, 8.191, 11.485], [2.541, 8.765, 13.115], [0.559, 6.25, 8.637], [9.084, 4.483, 5.869], [5.778, 9.666, 14.05], [1.488, 8.949, 7.44], [4.398, 3.972, 9.606], [8.576, 0.774, 6.289], [6.12, 1.372, 5.607], [6.996, 5.216, 7.57], [7.029, 0.372, 6.543], [1.152, 7.967, 13.176], [2.605, 8.134, 6.554], [6.599, 0.377, 8.168], [6.583, 7.89, 6.097], [1.722, 9.195, 17.867], [5.553, 9.112, 20.199], [6.518, 5.545, 23.794], [1.599, 0.297, 21.988], [4.482, 3.864, 19.61], [2.71, 9.044, 22.27], [8.676, 5.623, 19.993], [9.376, 3.795, 21.79], [2.94, 2.055, 20.2], [1.99, 5.509, 18.185], [5.421, 2.086, 19.875], [9.558, 3.625, 19.791], [4.076, 2.047, 23.758], [1.271, 2.639, 12.813], [0.124, 0.294, 23.375], [4.129, 0.298, 21.794], [9.324, 2.046, 23.75], [2.713, 2.047, 22.279], [7.96, 5.544, 22.266], [9.323, 5.55, 23.746], [6.519, 9.04, 23.795], [0.862, 2.163, 16.976], [1.267, 2.045, 23.802], [5.374, 0.291, 23.379], [4.126, 3.794, 21.795], [8.136, 1.979, 20.089], [3.078, 3.638, 18.158], [6.845, 3.792, 21.987], [4.42, 7.298, 19.639], [5.373, 7.292, 23.373], [8.208, 9.018, 20.204], [5.374, 3.793, 23.38], [7.962, 2.044, 22.272], [8.168, 10.429, 18.11], [3.016, 5.568, 20.147], [1.596, 3.795, 21.989], [5.737, 5.677, 19.66], [3.014, 8.94, 19.816], [9.374, 7.294, 21.783], [6.846, 0.293, 21.985], [0.174, 9.309, 19.337], [3.713, 6.448, 17.925], [6.926, 2.019, 18.336], [0.121, 3.795, 23.378], [7.613, 1.828, 14.692], [2.71, 5.546, 22.272], [1.266, 5.547, 23.796], [9.378, 0.298, 21.788], [8.508, 5.33, 16.338], [4.124, 7.292, 21.788], [6.519, 2.041, 23.799], [4.177, 0.378, 19.663], [8.384, 3.786, 18.262], [0.662, 4.161, 18.881], [9.416, 0.253, 19.686], [0.084, 8.968, 13.878], [5.896, 3.747, 18.03], [0.18, 1.816, 19.588], [2.618, 0.503, 18.233], [0.121, 7.294, 23.37], [8.173, 7.612, 18.053], [1.593, 7.295, 21.978], [4.076, 9.042, 23.745], [7.96, 9.043, 22.264], [7.097, 5.484, 18.008], [5.219, 8.431, 14.958], [6.844, 7.294, 21.977], [1.268, 9.041, 23.795], [9.531, 7.464, 19.533], [9.325, 9.045, 23.74], [4.074, 5.547, 23.75], [2.375, 3.174, 11.262], [6.5, 1.59, 10.399], [4.502, 7.382, 16.259], [7.03, 1.311, 12.883], [5.608, 8.012, 17.955], [6.695, 9.203, 18.801], [4.005, 5.68, 11.622], [0.008, 3.992, 12.148], [0.489, 9.759, 16.296], [8.346, 9.141, 16.002], [7.349, 5.446, 14.966], [1.21, 6.598, 14.002], [2.192, 3.704, 14.092], [2.163, 5.35, 14.844], [3.721, 6.064, 15.233], [2.992, 4.687, 10.5], [1.759, 2.256, 18.46], [8.654, 7.643, 11.832], [7.996, 2.071, 16.626], [0.764, 7.531, 11.68], [9.833, 3.547, 16.366], [5.705, 0.266, 18.232], [1.176, 5.058, 16.363], [0.759, 7.107, 18.456]]}, "structure_after_r2SCAN": {"cell_angstrom": [10.5, 10.5, 29.0], "elements": "O O Si O O O O Si Si O O Si O O O Si O O Si Si Si O O Si O O O Si O O Si Si O O O O O Si Si O O O Si Si O O Si O O Si O O O O O O O O O Si O Si Si O O O O Si Si O O Si Hf O O O Hf Hf O O O Hf O Hf O Hf Hf O O Hf Hf O O O O Hf O O O O Hf Hf O Hf Hf O O O O O O O O O Hf Hf Hf Hf O O O O O Hf O O Hf O O O O Hf O O O Hf Hf O O O Hf O O O O Ti O O Ti O O O Dy Ti O O Ti O Ti Ti O O O Dy O O O", "tags": "10001011101011000110110111110011001110110101000100010101111001010000100011221212111121222222212221121212211211221112122212211111111212221122122111111111111111111111111", "positions_angstrom": [[8.944, 0.95, 11.185], [0.514, 7.755, 7.996], [7.578, 5.099, 6.035], [5.448, 2.96, 7.389], [9.38, 2.849, 13.941], [6.96, 9.418, 5.817], [8.075, 7.413, 14.354], [8.955, 3.893, 12.636], [3.486, 0.04, 9.406], [1.35, 4.02, 5.45], [0.854, 1.04, 14.052], [0.034, 3.964, 6.435], [10.181, 9.217, 10.232], [3.551, 8.679, 16.768], [3.249, 5.728, 5.68], [6.077, 6.374, 8.288], [7.47, 6.648, 5.461], [9.907, 6.515, 9.777], [9.111, 10.39, 9.954], [3.808, 7.034, 6.445], [7.525, 1.686, 11.617], [7.838, 3.281, 11.626], [5.039, 7.69, 5.616], [0.256, 10.363, 15.017], [6.712, 6.545, 16.431], [7.684, 9.567, 9.942], [4.896, 9.735, 9.458], [5.218, 6.814, 11.328], [6.71, 7.757, 7.721], [0.316, 5.029, 7.626], [6.343, -0.091, 9.631], [3.715, 9.508, 12.136], [4.504, 6.445, 7.819], [2.979, 3.756, 7.522], [6.926, 3.767, 14.92], [3.068, 10.492, 10.991], [8.514, 5.25, 13.312], [4.164, 3.02, 8.346], [9.946, 7.716, 10.867], [9.15, 0.096, 15.288], [4.05, 3.232, 5.198], [1.891, 5.783, 9.488], [5.555, 2.891, 5.782], [7.539, 7.74, 12.876], [9.461, 0.794, 8.629], [3.743, 1.508, 8.754], [9.966, 0.881, 7.099], [7.007, 9.278, 12.978], [0.534, 10.145, 6.786], [2.902, 4.169, 5.93], [2.411, 9.718, 8.526], [5.983, 6.473, 9.914], [6.595, 4.036, 5.27], [6.308, 6.729, 12.523], [0.008, 2.388, 6.822], [6.539, 0.25, 15.273], [4.628, 10.373, 13.17], [4.564, 8.297, 11.475], [2.556, 8.913, 13.048], [0.559, 6.25, 8.637], [9.084, 4.483, 5.869], [5.899, 9.872, 14.036], [1.488, 8.949, 7.44], [4.327, 3.92, 9.664], [8.576, 0.774, 6.289], [6.12, 1.372, 5.607], [6.996, 5.216, 7.57], [7.029, 0.372, 6.543], [1.233, 8.049, 13.307], [2.605, 8.134, 6.554], [6.599, 0.377, 8.168], [6.583, 7.89, 6.097], [2.306, 9.649, 17.911], [6.201, 9.613, 20.301], [7.212, 6.048, 23.882], [2.293, 0.8, 22.076], [5.199, 4.412, 19.677], [3.404, 9.547, 22.358], [9.339, 6.085, 20.055], [10.07, 4.298, 21.877], [3.604, 2.535, 20.294], [2.667, 5.975, 18.316], [6.088, 2.6, 19.97], [10.31, 4.14, 19.879], [4.77, 2.55, 23.846], [1.038, 2.699, 12.913], [0.818, 0.797, 23.463], [4.823, 0.801, 21.882], [10.018, 2.55, 23.837], [3.407, 2.55, 22.366], [8.654, 6.047, 22.354], [10.017, 6.053, 23.833], [7.213, 9.543, 23.882], [1.385, 2.708, 17.207], [1.961, 2.548, 23.89], [6.068, 0.794, 23.467], [4.82, 4.297, 21.882], [8.855, 2.558, 20.211], [3.781, 4.109, 18.232], [7.539, 4.296, 22.075], [5.152, 7.783, 19.744], [6.067, 7.795, 23.46], [8.881, 9.456, 20.261], [6.068, 4.296, 23.468], [8.656, 2.547, 22.359], [8.726, 11.084, 18.42], [3.746, 6.096, 20.228], [2.29, 4.298, 22.076], [6.487, 6.222, 19.744], [3.695, 9.432, 19.903], [10.068, 7.797, 21.87], [7.54, 0.796, 22.072], [0.814, 9.798, 19.378], [4.526, 6.781, 18.079], [7.619, 2.477, 18.501], [0.815, 4.298, 23.465], [7.77, 1.883, 14.886], [3.404, 6.05, 22.36], [1.96, 6.05, 23.884], [10.072, 0.802, 21.875], [8.898, 5.438, 16.147], [4.818, 7.795, 21.876], [7.213, 2.544, 23.886], [4.776, 0.883, 19.74], [9.248, 4.293, 18.264], [1.546, 4.705, 19.319], [10.122, 0.767, 19.814], [0.229, 8.954, 14.173], [6.648, 4.263, 18.156], [0.887, 2.309, 19.735], [3.222, 0.977, 18.302], [0.815, 7.797, 23.457], [8.902, 7.874, 18.006], [2.287, 7.798, 22.065], [4.77, 9.546, 23.832], [8.654, 9.547, 22.352], [7.916, 5.882, 18.051], [5.603, 8.54, 14.969], [7.538, 7.797, 22.065], [1.962, 9.545, 23.882], [10.178, 7.935, 19.566], [10.019, 9.548, 23.827], [4.768, 6.05, 23.837], [2.418, 3.373, 11.648], [6.346, 1.219, 10.595], [4.881, 7.468, 16.315], [7.055, 1.366, 13.09], [6.367, 8.635, 17.904], [7.316, 9.803, 18.929], [3.992, 5.796, 11.613], [-0.126, 3.885, 11.906], [1.07, 10.122, 16.416], [7.845, 8.851, 15.98], [7.564, 5.466, 14.95], [1.576, 6.736, 14.167], [1.354, 3.882, 14.496], [2.357, 5.458, 15.077], [4.012, 6.063, 15.489], [2.969, 4.714, 10.596], [2.427, 2.756, 18.593], [8.582, 7.667, 11.68], [8.482, 2.467, 16.662], [0.661, 7.519, 11.901], [10.291, 3.711, 16.221], [6.276, 0.81, 18.314], [1.529, 5.485, 16.647], [1.468, 7.586, 18.648]]}, "notes_on_the_results": {"known_limit": "Where our DFT code holds a lanthanide's 4f shell in the core, it uses pslibrary's PAW files with an added f projector. That projector was set by agreement with VASP, so a repeat in VASP isn't wholly independent. "}, "run_times": ["melt and quench of 2 cells with the learned potential PET-MAD, 64 runs (167 atoms): 2,048 to 5,146 s each on 4 vCPUs (AMD EPYC, Intel Xeon).", "r²SCAN relaxation in our DFT code, 127 runs (167 atoms): 100 to 1,174 s each on 16 vCPUs (AMD EPYC, Intel Xeon).", "HSE06 single point in our DFT code, 4 runs (167 atoms): 507 to 1,115 s each on 16 vCPUs (AMD EPYC, Intel Xeon)."]}